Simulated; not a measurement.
{"formula": "Y8Rh5C12", "space_group": "C2/m", "property": "electron–phonon coupling and superconductivity", "method": {"name": "Harmonic phonons and their coupling to the electrons by linear response in PBEsol, without spin–orbit coupling, and then the isotropic Eliashberg equations, with an assumed μ* of 0.13, the conventional value (arXiv:cond-mat/9604124), which we take at the phonons' root mean square energy", "program": "dft", "known_error": "In our tests on 33 superconductors, which were without spin–orbit coupling, it missed the measured transition temperatures by a factor of about two on average, and 19 values of λ that are inferred from experiment by a factor of 1.4."}, "notes": ["The mesh of phonons stands for a supercell 15 Å wide. The electrons' smearing of 0.4 eV, with which the phonons were calculated, can hide a weak charge-density wave. For the sums over the Fermi surface, the phonons and their coupling were interpolated onto a much denser mesh.", "With an eighth of the points on the mesh for the Fermi surface, λ comes out within 1%, and the transition within 0.1 K. The full mesh's density of states is within 3% of the converged one. The phonons' own mesh wasn't refined. At q = (0.5, 0.5, 0), q = (0.5, 0.5, −0.5), q = (1, 0, 0) and q = (1, 0, −0.5) in the reciprocal axes of the cell that is given, where a distortion would double the primitive cell, the phonons are merely interpolated, so an instability there could be missed.", "Our own script gets the gap at 0 K, which is Δ and not 2Δ, from the isotropic transition by Mitrović's fit, the coherence length from that gap, and the penetration depth from λ and the plasma energy, as means over directions for a crystal without defects.", "It's in PBEsol since the DFT code's linear response in r²SCAN, as we've set it up, could have outlasted the time that we give a run."], "caution": "Some of these results are doubtful; see the notes after them.", "values": {"electron_phonon_coupling_lambda": 0.48, "lambda_by_the_element_that_moves": {"Y": 0.16, "Rh": 0.2, "C": 0.12}, "three_lowest_branches_share_of_lambda_percent": 43, "most_strongly_coupled_share_of_the_zone_that_gives_half_of_lambda_percent": 37, "superconducting_temperature_K": 0.62, "superconducting_temperature_at_other_mu_star_K": {"0.10": 1.1, "0.16": 0.32}, "superconducting_temperature_anisotropic_K": 0.78, "superconducting_temperature_by_mcmillans_formula_K": 0.84, "superconducting_temperature_by_allen_and_dynes_formula_K": 0.85, "superconducting_gap_meV": 0.095, "london_penetration_depth_nm": 110, "coherence_length_nm": 550, "sommerfeld_coefficient_with_phonon_enhancement_mJ_per_K2_per_mol_of_formula_units": 18, "states_of_both_spins_at_fermi_level_per_eV_per_atom": 0.21, "plasma_energy_eV": 2.3, "root_mean_square_fermi_speed_1e6_m_per_s": 0.37, "coupling_weighted_logarithmic_mean_phonon_energy_meV": 13, "coupling_weighted_root_mean_square_phonon_energy_meV": 31, "lambda_times_mean_square_phonon_energy_meV2": 460, "phonon_energy_below_which_half_of_lambda_lies_meV": 11, "highest_phonon_energy_meV": 200}, "structure": {"cell": {"a": 27.878, "b": 3.559, "c": 7.392, "beta": 93.52}, "sites": [["Y", "4i", 0.2937, 0, 0.8809], ["Y", "4i", 0.3004, 0, 0.391], ["Y", "4i", 0.4122, 0, 0.1713], ["Y", "4i", 0.4536, 0, 0.7057], ["Rh", "2a", 0, 0, 0], ["Rh", "4i", 0.1091, 0, 0.4876], ["Rh", "4i", 0.117, 0, 0.1262], ["C", "4i", 0.0231, 0, 0.7557], ["C", "4i", 0.0482, 0, 0.6143], ["C", "4i", 0.1591, 0, 0.8833], ["C", "4i", 0.168, 0, 0.3466], ["C", "4i", 0.2069, 0, 0.8704], ["C", "4i", 0.2158, 0, 0.3673]], "relaxed_in": "r²SCAN", "starting_structure": "a calculated one from the Materials Project"}, "ground_state": {"method": "r²SCAN", "program": "dft", "energy_above_hull_meV_per_atom": 0, "magnetic_order": "none"}, "notes_on_the_results": {"notes": ["The values aren't for the structure given, but for the one to which it relaxes again in PBEsol, where its volume is 2.9% smaller.", "The anisotropic transition temperature is from equations that let the gap vary over the Fermi surface, and follow the density of states away from the Fermi level. At a quarter of that temperature, the middle 90% of the states at the Fermi level have gaps of 0.053 to 0.160 meV, a spread of 104% of their mean. With a transition under 1 K, that spread is unsure, and isn't among the values."]}, "run_times": {"this_property": ["PBEsol single point (25 atoms, 40 k-points): 7 s on 4 vCPUs (AMD EPYC).", "PBEsol single point (25 atoms, 315 k-points): 15 s on 16 vCPUs (AMD EPYC).", "PBEsol relaxation (25 atoms, 144 k-points, 6 steps): 21 s on 16 vCPUs (AMD EPYC).", "PBEsol DFPT electron–phonon coupling with its ground state, Boltzmann resistivity and Eliashberg equations (25 atoms, 80 k-points, 10-point q-mesh, 2,160-point fine k- and q-mesh): 2.0 h on 60 vCPUs (Intel Xeon).", "Together these used 120 vCPU-hours."]}}